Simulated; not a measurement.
{"formula": "Mn2Pd5Sb", "space_group": "Pbam", "property": "magnetic ground state among collinear orders", "method": {"name": "r²SCAN", "program": "dft", "known_error": "On metals of V to Ni other than oxides and halides in our tests, it told rightly whether a magnet has a net moment or is an antiferromagnet in 82 of 96, made strong magnets' net moments 14% too large on average, and gave moments to 13 of 22 that have no magnetic order. Its competing phases and elements may have used any of our builds. Put on one zero, their energies agreed within 0.13 meV per atom in nine of ten, but about one magnetic run in fifty ended in another state."}, "notes": ["The moments are spins alone, and a site's is that within a sphere whose radius is about 0.4 of its atom's shortest bond.", "A label such as Pd2 counts that element's sites, in the structure's order.", "The values with spin–orbit coupling rest on a further run, with no atom moved and the spins started along c. All the others leave it out.", "Plain r²SCAN's moments in the antiferromagnetic metals that we tested were about right where the measured ones are large, but 1 to 2 μB too high where those are about 2 μB or less. Plain r²SCAN also gives moments, small or large, to many metals that have no magnetic order."], "caution": "Some of these results are doubtful; see the notes after them.", "values": {"magnetic_order": "antiferromagnetic", "kind_of_order_is_decided_in_this_method": true, "net_moment_μB_per_formula_unit": 0.0, "site_moments_μB": {"Mn": [4.26, -4.26], "Pd2": [0.05, -0.05], "Pd3": [0.12, -0.12, 0.01, -0.01]}, "with_spin_orbit": {"sizes_of_spin_moments_μB": {"Mn": 4.26}}, "without_it_on_the_same_k_points": {"sizes_of_spin_moments_μB": {"Mn": 4.26}}, "list_of_orders": [{"order": "the ground state's order (spins opposed in half of the Mn–Mn pairs at 3.64 Å, all at 3.71 Å and none at 4.17 Å)", "energy_meV_per_magnetic_atom": -17.0}, {"order": "spins opposed in none of the Mn–Mn pairs at 3.64 Å, all at 3.71 Å and none at 4.17 Å", "energy_meV_per_magnetic_atom": -14.9}, {"order": "spins opposed in half of the Mn–Mn pairs at 3.64 Å, none at 3.71 Å and all at 4.17 Å", "energy_meV_per_magnetic_atom": -12.8}, {"order": "spins opposed in none of the Mn–Mn pairs at 3.64 Å, none at 3.71 Å and all at 4.17 Å", "energy_meV_per_magnetic_atom": -11.0}, {"order": "spins opposed in all of the Mn–Mn pairs at 3.64 Å, none at 3.71 Å and none at 4.17 Å", "energy_meV_per_magnetic_atom": -5.0}, {"order": "parallel spins", "energy_meV_per_magnetic_atom": 0}]}, "structure": {"cell": {"a": 5.538, "b": 10.914, "c": 4.174}, "sites": [["Mn", "4g", 0.1843, 0.1418, 0], ["Pd", "2b", 0, 0, 0.5], ["Pd", "4g", 0.2045, 0.3867, 0], ["Pd", "4h", 0.0632, 0.7453, 0.5], ["Sb", "2d", 0, 0.5, 0.5]], "relaxed_in": "r²SCAN", "starting_structure": "a calculated one from the Alexandria database"}, "ground_state": {"method": "r²SCAN", "program": "dft", "energy_above_hull_meV_per_atom": 18}, "notes_on_the_results": {"notes": ["By their coarse meshes of k-points, the list's energies can be several meV off.", "Spins are opposed in half of the Mn–Mn pairs at 3.64 Å and in all at 3.71 Å.", "This is the lowest state found from 13 collinear starts. The list's distances and energies, per Mn, are from rougher runs with fewer k-points, on the structure relaxed from parallel spins. With the full k-points, and relaxed only where that promised a gain, this state lies 13.4 meV per Mn below parallel spins. Relaxing this order promised next to no gain, so its structure is the one to which the parallel start relaxed. The list leaves out further states, from −10.6 up."]}}